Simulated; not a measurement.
{"formula": "Li2O", "space_group": "Fm-3m", "property": "the gap and the moments in a hybrid functional", "method": {"name": "a hybrid functional, starting from the crystal as relaxed in r²SCAN", "program": "dft", "settings": {"hybrid": "B3LYP"}, "run_in": "B3LYP", "as_run": ["The DFT code calculated the crystal as relaxed in r²SCAN, with no atom moved, in B3LYP, which has 20% exact exchange at every range, with parameters fitted to molecules."], "in_general": "Bands and any moments are made self-consistent in the hybrid from the ground state's magnetic order, with atoms held and without spin–orbit coupling. The less a crystal screens, the more exact exchange it needs. In our tests against 125 nonmagnetic solids' measured gaps, HSE06 was mostly nearer where PBE0 gave under 5 eV, which averaged 0.5 too wide. PBE0 was nearer above. Beyond 6.5 eV both fell short. The DFT code gives the levels and the moments, and our own scripts find the band edges among them."}, "notes": ["The DFT code calculated the crystal as relaxed in r²SCAN, with no atom moved, in B3LYP, which has 20% exact exchange at every range, with parameters fitted to molecules."], "values": {"band_gap_by_B3LYP_in_eV": 7.23}, "structure": {"cell": {"a": 4.573}, "sites": [["Li", "8c", 0.25, 0.25, 0.25], ["O", "4a", 0, 0, 0]], "relaxed_in": "r²SCAN", "starting_structure": "a measured one from the Crystallography Open Database"}, "notes_on_the_results": {"notes": ["Band gap (B3LYP): 7.23 eV, indirect, from Γ to X. The least direct gap is 7.75 eV, at Γ. r²SCAN's own gap is 5.77 eV, and its least direct gap is 6.20 eV."]}, "run_times": {"this_calculation": ["B3LYP single point with band energies (3 atoms, 6×6×6 k-mesh, bands at 1 k-point): 2 s on 16 vCPUs (Intel Xeon)."]}}